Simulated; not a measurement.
{"formula": "La2Pd4Sn3Sb", "space_group": "P-4m2", "property": "Mössbauer parameters", "of": {"nucleus": "121Sb"}, "method": {"name": "r²SCAN", "program": "dft", "known_error": "In our tests its isomer shifts missed 16 measured ones by 0.5 mm/s on average, and its quadrupole couplings missed 83 measured ones of various elements, three of them Sb's, by 10% in the median."}, "notes": ["The parameters are for atoms at rest. Velocities are for the γ ray of 37.13 keV. The coupling is eQVzz, for the ground level's tabulated quadrupole moment Q of −543 mb (Stone, IAEA, INDC(NDS)-0833, 2021).", "The isomer shift is against InSb, from the density at the nucleus by a straight line that is fitted to the measured shifts of 16 sites. In our tests that line put InSb itself at +0.47 mm/s, and not at zero. How well it ranks similar crystals hasn't been tested.", "Spin–orbit coupling is left out, which can move the gradients at and beside Sn and Sb. In our tests it moved some heavy elements' by next to nothing, and Bi's in Bi₂Se₃ by over half."], "structure": {"cell": {"a": 4.665, "c": 10.514}, "sites": [["La", "2g", 0, 0.5, 0.2441], ["Pd", "1a", 0, 0, 0], ["Pd", "1b", 0.5, 0.5, 0], ["Pd", "2g", 0, 0.5, 0.6265], ["Sn", "1c", 0.5, 0.5, 0.5], ["Sn", "2g", 0, 0.5, 0.876], ["Sb", "1d", 0, 0, 0.5]], "relaxed_in": "r²SCAN", "starting_structure": "a calculated one from the Alexandria database"}, "values": {"sites": {"Sb": {"isomer_shift_mm_per_s": 0.53, "quadrupole_coupling_mm_per_s": 7.3, "Vzz_1e21_V_per_m2": -16.7, "asymmetry": 0, "Vzz_axis": "along c"}}}, "ground_state": {"method": "r²SCAN", "program": "dft", "energy_above_hull_meV_per_atom": 46, "magnetic_order": "none"}, "notes_on_the_results": {"notes": ["By Löwdin's projections, Sb's valence shell holds 1.58 s and 3.44 p electrons, of which the p orbital along the axis of Vzz holds 1.28 electrons, and the two across it 1.08 each on average. These counts move charge from anions to cations, so they compare only between sites with like neighbours, and to about 0.03 electron. In our tests such counts followed large changes of a gradient, but not always those of about 10%. In a few test crystals an s electron was worth about −19 mm/s of shift, and a p electron +1."]}, "run_times": {"this_property": ["r²SCAN single point with electric field gradients (10 atoms, 1,690 k-points): 31 s on 16 vCPUs (AMD EPYC).", "r²SCAN single point with electric field gradients (10 atoms, 784 k-points): 65 s on 4 vCPUs (AMD EPYC).", "r²SCAN single point (10 atoms, 384 k-points): 46 s on 4 vCPUs (AMD EPYC).", "Together these used 16 vCPU-minutes."]}}